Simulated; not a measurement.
{"formula": "CeHgF6", "space_group": "Fm-3m", "property": "spin–orbit splittings at the band edges", "method": {"name": "r²SCAN with spin–orbit coupling", "program": "dft", "known_error": "In our tests on 11 semiconductors with no atom heavier than tellurium, r²SCAN's split-off energies were typically 5% under the measured ones (in Carrier and Wei, arXiv:cond-mat/0403409), while its gaps are usually too narrow, and its spin splittings have had only one test against measurement (Sakano et al., arXiv:1205.3005)."}, "notes": ["The bands, and so the gap, were made self-consistent with spin–orbit coupling, with no atom moved.", "The crystal has an inversion, which with time reversal keeps every level twofold, so no band's spins are split.", "The remaining notes are on the crystal's structure and ground state.", "The gap of a halide in r²SCAN is typically 25 to 35% too narrow, by our tests.", "With spin–orbit coupling a gap in r²SCAN is usually too narrow, so it needn't be nearer the real one than the gap without."], "structure": {"cell": {"a": 8.895}, "sites": [["Ce", "4a", 0, 0, 0], ["Hg", "4b", 0.5, 0.5, 0.5], ["F", "24e", 0.2434, 0, 0]], "relaxed_in": "r²SCAN", "starting_structure": "a calculated one from the Alexandria database"}, "values": {"r²SCAN_gap_without_the_coupling_eV": 2.41, "r²SCAN_gap_with_the_coupling_eV": 2.18, "valence_top_at": "L", "conduction_bottom_at": "Γ", "valence_spin_splitting_meV": 0, "valence_spin_splitting_coefficient_α_eV_Å": 0, "conduction_spin_splitting_meV": 0, "conduction_spin_splitting_coefficient_α_eV_Å": 0}, "ground_state": {"method": "r²SCAN", "program": "dft", "energy_above_hull_meV_per_atom": 81, "magnetic_order": "none"}, "notes_on_the_results": {"notes": ["Without the coupling, neither edge is a threefold level that lies clear of the other bands, so no split-off energy is given.", "The remaining notes are on the crystal's structure and ground state.", "The crystal lies 81 meV per atom above another structure of this formula, one from our own calculations in space group Pmn2_1."]}, "run_times": {"this_property": ["r²SCAN+SOC single point with band energies (8 atoms, 4×4×4 k-mesh, with a search for the band edges over many further k-points): 9 s on 16 vCPUs (Intel Xeon)."]}}